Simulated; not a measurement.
{"formula": "Cu2Mg11O13", "space_group": "C2/m", "property": "orbital make-up of the electronic states", "method": {"name": "r²SCAN, with Löwdin's projections of the states", "program": "our DFT code", "known_error": "In our tests on 61 crystals, our DFT code and VASP agreed within 0.05 eV on a centre and 1 point on a share nine times in ten, but another choice of orbitals often changes a share by 10 to 60% of itself, and typically moves a centre by 0.1 eV, or by 0.3 for an early metal's d and 0.7 for a metal's p."}, "notes": ["Our DFT code projects the states on free atoms' orbitals, made orthogonal by Löwdin's method, and our own script averages over energy, so counts and shares are approximate.", "A shell's centre is the mean energy of the middle 80% of its filled states, over all its element's atoms, and its marks are the means around their 10% and 90% points. Its count includes its share of the bonds, so a formally empty shell has one too.", "What a shell has below the lowest energy that is counted, as in the 2s bands of N, O and F, is left out, so its count can be short.", "Energies are from the valence-band top, and states are counted down to −12 eV. A shell may have gaps between its marks, so its centre is a mean and needn't be a level. Weight in a distant band can pull a mark far out, and the centre too.", "The shares of the highest filled and the lowest empty state are means over any states that are degenerate with them. Those within 0.3 eV can differ, since a flatter band nearby can outweigh that state.", "The rest of the states lies in shells that aren't named, such as most elements' outer s, or in no orbital, as between the atoms. Most metals' empty p shells aren't projected on, so their neighbours' counts and shares take in part of that weight.", "The remaining notes are on the crystal's structure and ground state.", "r²SCAN can choose the wrong magnetic order, or give one to a crystal that really has none."], "caution": "The crystal's structure or ground state is in some doubt; see the notes after the results.", "structure": {"cell": {"a": 38.923, "b": 4.165, "c": 3.002, "beta": 91.58}, "sites": [["Cu", "4i", 0.1537, 0, 0.1348], ["Mg", "2a", 0, 0, 0], ["Mg", "4i", 0.0764, 0, 0.0252], ["Mg", "4i", 0.231, 0, 0.2443], ["Mg", "4i", 0.3076, 0, 0.3008], ["Mg", "4i", 0.385, 0, 0.4298], ["Mg", "4i", 0.4617, 0, 0.4871], ["O", "2b", 0, 0.5, 0], ["O", "4i", 0.0382, 0, 0.5135], ["O", "4i", 0.1137, 0, 0.5236], ["O", "4i", 0.1937, 0, 0.7457], ["O", "4i", 0.2692, 0, 0.7585], ["O", "4i", 0.3463, 0, 0.8651], ["O", "4i", 0.4234, 0, 0.9716]], "relaxed_in": "r²SCAN", "starting_structure": "a calculated one from the Materials Project"}, "values": {"filled_shells": {"Cu 3d": {"electrons_per_atom": 9.3, "centre_eV": -2.28, "lower_mark_eV": -4.8, "upper_mark_eV": -0.7}, "O 2p": {"electrons_per_atom": 5.5, "centre_eV": -3.31, "lower_mark_eV": -5.4, "upper_mark_eV": -1.7}}, "shares_within_0.3_eV_of_the_valence_band_top_percent": {"Cu 3d": 57, "O 2p": 39, "the rest": 4}, "shares_within_0.3_eV_of_the_conduction_band_bottom_percent": {"Cu 3d": 60, "O 2p": 35, "the rest": 5}, "shares_of_the_highest_filled_state_percent": {"Cu 3d": 56, "O 2p": 40, "the rest": 4}, "shares_of_the_lowest_empty_state_percent": {"Cu 3d": 62, "O 2p": 33, "the rest": 5}}, "ground_state": {"method": "r²SCAN", "program": "our DFT code", "energy_above_hull_meV_per_atom": 29, "magnetic_order": "antiferromagnetic"}, "notes_on_the_results": {"notes": ["The remaining notes are on the crystal's structure and ground state.", "The crystal's relaxation began in space group Immm with 26 atoms in the primitive cell, and didn't keep that symmetry.", "Against the structure on which the magnetic orders were first compared, the lowest one's relaxation strains the crystal by up to 3.4% and shifts atoms by up to 0.27 Å.", "Without a U, the gap in r²SCAN of a compound with moments on an open d shell can be several times too narrow."]}, "run_times": {"this_property": ["Our DFT code, r²SCAN single point with density of states (104 atoms, 48 k-points, 192-point k-mesh for the density of states, spin-polarised): 23 min on 16 vCPUs (AMD EPYC)."]}}